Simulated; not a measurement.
{"formula": "KCdCl3", "space_group": "Pnma", "property": "lattice thermal conductivity", "of": {"temperature_K": 300}, "method": {"name": "the phonons' Boltzmann equation with three-phonon, four-phonon and isotope scattering, and wave-like tunnelling between branches, on forces from r²SCAN+rVV10", "program": "The DFT code, phono3py 4.13 and FourPhonon 1.3, with our own scripts for the force constants", "known_error": "In our test of r²SCAN near 300 K on 7 crystals with such strongly damped phonons, it was typically a factor of 1.4 from the measured value, and mostly too low."}, "notes": ["The crystal is taken as perfectly ordered, and any mixing of its elements on one kind of site, as in a solid solution, would usually lower the conductivity, and greatly if their masses differ widely.", "The conductivity is a mean over directions, for the perfect lattice as it is at 0 K, whether or not that survives to this temperature.", "The force constants were fitted to the forces in 70 randomly displaced supercells, with Born charges found by perturbation theory with r²SCAN.", "The strongest bonds set the cubic forces' share, which says little of a loosely held atom.", "The carriers' medians are weighted by the heat that each mode carries, and that of the free path needn't be the product of the other two. These medians follow whichever modes still carry the heat, so more scattering can raise them.", "The carriers' speed along a direction is only its part that way, and the figures that name no direction are of the mean.", "Branches are counted from the lowest at each wavevector.", "The phonons' mesh has 315 wavevectors, and a listed mode's share of the heat is that of all its equivalent wavevectors together. The modes nearest Γ also stand for the longer waves that the mesh misses, so their shares, and those of the lowest frequencies, depend on the mesh.", "Tunnelling between branches is in the conductivity, and is left out of the shares of the heat and of the medians.", "An element's sites are numbered in the order in which the structure lists them.", "Wavevectors q are in the reciprocal axes of the conventional cell.", "The remaining notes are on the crystal's structure and ground state.", "The gap of a halide in r²SCAN+rVV10 is typically 25 to 35% too narrow, by our tests."], "caution": "Some of these results are doubtful; see the notes after them.", "values": {"conductivity_W_per_m_K": 0.9, "conductivity_by_axis_W_per_m_K": {"a": 0.73, "b": 1.4, "c": 0.61}, "isotopically_pure_conductivity_W_per_m_K": 0.91, "conductivity_in_100_nm_grains_W_per_m_K": 0.8, "conductivity_by_axis_within_one_100_nm_grain_W_per_m_K": {"a": 0.64, "b": 1.2, "c": 0.55}, "frequency_below_which_heat_is_carried_in_100_nm_grains_cm-1": {"50%": 41, "90%": 114}, "percent_of_heat_by_the_lowest_three_branches_in_100_nm_grains": 46, "lattice_thermal_diffusivity_mm2_per_s": 0.57, "isochoric_heat_capacity_MJ_per_m3_K": 1.59, "heat_carriers": {"median_free_path_nm": 7.7, "median_speed_km_per_s": 1.6, "median_lifetime_ps": 4.5, "percent_of_heat_capacity_that_carries_half_the_heat": 1.2}, "heat_carriers_along_the_best_direction": {"median_speed_km_per_s": 1.3, "median_lifetime_ps": 3.4, "percent_of_heat_capacity_that_carries_half_the_heat": 1.3}, "heat_carriers_along_the_worst_direction": {"median_speed_km_per_s": 1.3, "median_lifetime_ps": 7.3, "percent_of_heat_capacity_that_carries_half_the_heat": 0.29}, "frequency_below_which_heat_is_carried_cm-1": {"50%": 36, "90%": 107}, "percent_of_heat_by_frequency_cm-1": {"0 to 20": 22, "20 to 40": 34, "40 to 60": 17, "60 to 80": 9, "80 to 100": 7, "100 to 120": 4, "120 to 140": 2, "140 to 160": 1, "over 160": 4}, "percent_of_heat_by_branch": {"1": 23, "2": 16, "3": 14, "4": 5, "5": 9, "6": 3, "7 to 60": 30}, "modes_that_carry_the_most_heat": [{"branch": 3, "at": "q = (0, 1/15, 0)", "equivalent_wavevectors": 2, "frequency_cm-1": 22, "speed_km_per_s": 3.8, "lifetime_ps": 22, "percent_of_heat": 3.9}, {"branch": 3, "at": "q = (1/7, 0, 0)", "equivalent_wavevectors": 2, "frequency_cm-1": 16, "speed_km_per_s": 2.9, "lifetime_ps": 33, "percent_of_heat": 3.4}, {"branch": 1, "at": "q = (1/7, 1/15, 0)", "equivalent_wavevectors": 4, "frequency_cm-1": 13, "speed_km_per_s": 1.7, "lifetime_ps": 50, "percent_of_heat": 3.2}, {"branch": 5, "at": "q = (0, 1/15, 1/3)", "equivalent_wavevectors": 4, "frequency_cm-1": 34, "speed_km_per_s": 3.2, "lifetime_ps": 7.4, "percent_of_heat": 2.2}, {"branch": 1, "at": "q = (1/7, 1/15, 1/3)", "equivalent_wavevectors": 8, "frequency_cm-1": 19, "speed_km_per_s": 1.8, "lifetime_ps": 13, "percent_of_heat": 2.1}, {"branch": 5, "at": "q = (1/7, 1/15, 1/3)", "equivalent_wavevectors": 8, "frequency_cm-1": 38, "speed_km_per_s": 3.0, "lifetime_ps": 4.7, "percent_of_heat": 2.0}, {"branch": 1, "at": "q = (0, 1/15, 0)", "equivalent_wavevectors": 2, "frequency_cm-1": 12, "speed_km_per_s": 2.1, "lifetime_ps": 37, "percent_of_heat": 2.0}, {"branch": 3, "at": "q = (1/7, 1/15, 0)", "equivalent_wavevectors": 4, "frequency_cm-1": 30, "speed_km_per_s": 3.6, "lifetime_ps": 6.2, "percent_of_heat": 1.8}], "heat_capacity_weighted_anharmonic_linewidth_percent_of_frequency": 5.6, "cubic_forces_at_classical_thermal_displacements_percent_of_harmonic": 27, "four_phonon_percent_of_heat_carrying_phonons_scattering": 12, "tunnelling_percent_of_conductivity": 26}, "structure": {"cell": {"a": 8.687, "b": 3.985, "c": 14.473}, "sites": [["K", "4c", 0.0766, 0.25, 0.1771], ["Cd", "4c", 0.3282, 0.25, 0.9441], ["Cl", "4c", 0.2034, 0.25, 0.7873], ["Cl", "4c", 0.3372, 0.25, 0.5104], ["Cl", "4c", 0.4776, 0.25, 0.1043]], "relaxed_in": "r²SCAN+rVV10", "starting_structure": "a calculated one from the Materials Project"}, "ground_state": {"method": "r²SCAN+rVV10", "program": "dft", "energy_above_hull_meV_per_atom": 0, "magnetic_order": "none"}, "notes_on_the_results": {"notes": ["The conductivity would be 11% higher without four-phonon scattering, and 1% lower in the relaxation-time approximation.", "Our own correction for the longest sound waves, which phono3py's mesh samples poorly, gives 9% of the conductivity.", "The grains' walls are taken to scatter every phonon. The conductivity in grains includes 0.24 W/(m K) of tunnelling, which was calculated again with the walls' scattering added to the modes' widths. The values by axis within one grain include tunnelling.", "Tunnelling isn't calculated again for the mean values without four-phonon scattering and with one isotope of each element, but is held at 0.24 W/(m K).", "By the fitted force constants, the lowest optical mode at Γ is 34 cm⁻¹, moving the atoms mostly along a, with 58% of its kinetic energy on Cd and 39% on Cl (19% on Cl2 and 16% on Cl3); and the lowest mode of the waves that double the cell, at q = (0, 0, 1/2), is 21 cm⁻¹, moving the atoms mostly along a, with 45% of its kinetic energy on Cd, 41% on Cl (14% on Cl2 and 13% on Cl3) and 15% on K. Under 40 cm⁻¹ the fit can be off by tens of cm⁻¹, and can hide a weak instability. A mode can be low because its atoms are heavy, so these shares needn't show which atom is held most loosely.", "At 300 K its phonons are strongly damped. Heat then also shifts their frequencies, which is left out, and can change the value by a third or more.", "A separate calculation of its harmonic spectrum, by frozen waves, found no imaginary mode at its own wavevectors."]}, "run_times": {"this_property": ["Drawing of randomly displaced supercells: 2 s on 4 vCPUs (AMD EPYC).", "r²SCAN+rVV10 single point, 74 runs: from 7 s (60 atoms, 3 k-points) to 32 s (100 atoms, 4 k-points) on 16 vCPUs (AMD EPYC), summing to 15 min.", "r²SCAN DFPT permittivity and Born charges with their ground state (20 atoms, 20 k-points, further k-points of its own for the field's response): 24 s on 16 vCPUs (AMD EPYC).", "phono3py and FourPhonon, phonon Boltzmann transport with three-phonon scattering and randomly sampled four-phonon processes, after a fit of force constants to given forces (20 atoms, 315 three-phonon q-points): 3.8 min on 16 vCPUs (Intel Xeon).", "Together these used 5.0 vCPU-hours."]}}